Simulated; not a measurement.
{"formula": "C10H14B2CdCl4N2O4", "space_group": "P-1", "property": "point defect", "of": {"defect": "O vacancy", "site": ["O", "2i", 0.198, 0.2047, 0.5034]}, "method": {"name": "r²SCAN+rVV10 supercell at one k-point, searched from several starting structures in PBEsol, corrected for its size, and set against HSE06's band edges", "program": "VASP 6.6.1, with our DFT code for the band edges and the permittivity, and pydefect 0.10.1 for the correction", "known_error": "Seven anion vacancies' levels were 0.6 eV from measured ones on average; formation energies were 0.5 eV off for Schottky and Frenkel pairs, nearly all in halides, and a like calculation of neutral oxygen vacancies was 0.8 eV off."}, "notes": ["The remaining notes are on the crystal's structure and ground state.", "The gap in r²SCAN+rVV10 is typically 20 to 30% too narrow, by our tests."], "caution": "Some of these results are doubtful; see the notes after them.", "structure": {"cell": {"a": 3.756, "b": 7.839, "c": 14.106, "alpha": 84.73, "beta": 81.66, "gamma": 79.11}, "sites": [["N", "2i", 0.4742, 0.3855, 0.7794], ["H", "2i", 0.0525, 0.0433, 0.3113], ["H", "2i", 0.1099, 0.1098, 0.5451], ["H", "2i", 0.3062, 0.5107, 0.4519], ["H", "2i", 0.3257, 0.2248, 0.2034], ["H", "2i", 0.399, 0.2821, 0.8232], ["H", "2i", 0.4707, 0.5243, 0.897], ["H", "2i", 0.5124, 0.7512, 0.3394], ["Cd", "1a", 0, 0, 0], ["B", "2i", 0.1851, 0.1916, 0.409], ["C", "2i", 0.3037, 0.345, 0.3378], ["C", "2i", 0.3574, 0.4962, 0.3755], ["C", "2i", 0.3621, 0.3369, 0.2381], ["C", "2i", 0.4678, 0.6306, 0.3156], ["C", "2i", 0.4767, 0.4737, 0.1805], ["O", "2i", 0.0696, 0.0523, 0.3799], ["O", "2i", 0.198, 0.2047, 0.5034], ["Cl", "2i", 0.0953, 0.0449, 0.8088], ["Cl", "2i", 0.3858, 0.2373, 0.0027]], "relaxed_in": "r²SCAN+rVV10", "starting_structure": "a measured one from the Crystallography Open Database"}, "values": {"host_band_gap_eV": 3.58, "stable_charges": [0], "transition_levels": [], "formation_energy_with_fermi_level_at_valence_band_top_eV": {"0": 1.52}, "formation_energy_with_fermi_level_in_mid_gap_eV": 1.52, "growth_for_these_energies": {"chemical_potentials_from_elements_at_0_K_eV": {"O": -2.75}, "in_equilibrium_with": ["the phases into which the crystal would decompose, in its place", "elemental C", "solid CH₄ from the Materials Project", "solid HBO₂ from the Materials Project", "solid B₂O₃ from the Materials Project"]}, "opposite_growth": {"chemical_potentials_from_elements_at_0_K_eV": {"O": -2.63}, "in_equilibrium_with": ["the phases into which the crystal would decompose, in its place", "elemental C", "solid CH₄ from the Materials Project", "solid HBO₂ from the Materials Project", "solid H₃BO₃ from the Materials Project"], "adds_to_formation_energy_eV": 0.11}}, "ground_state": {"method": "r²SCAN+rVV10", "program": "our DFT code", "energy_above_hull_meV_per_atom": 184, "magnetic_order": "none"}, "notes_on_the_results": {"notes": ["Charges from +2 to −2 were calculated, in a supercell of 111 atoms whose images lie 9.3 Å apart. There, at one mean-value k-point, away from Γ, VASP relaxed eight defect structures with PBEsol, and then, with r²SCAN+rVV10, the best at each charge that the defect held. A relaxation stops, often at its first step in the second functional, once it is predicted to gain under 4 meV more in the first or 8 meV in the second, and that gain is counted. One that runs out of steps may have up to 50 meV left. The size correction (after Kumagai and Oba) uses a static permittivity of 4.4 to 6.0 by axis. Of two sites it is on the one that is lowest at a charge of 0, by 0.14 eV in PBEsol. Its other charges were started only there, and on another site its levels may differ.", "Aligned by the mean electrostatic potential, HSE06's valence-band top lies 0.53 eV below r²SCAN+rVV10's, and its conduction-band bottom 0.39 eV above r²SCAN+rVV10's, whose gap is 2.65 eV with the supercell's settings. Unless it is said below, a deep level stays put while those edges move, so its depth changes by that edge's shift.", "The defect is neutral at every Fermi level, with no level in the gap.", "At a charge of 0, one H atom nearby moves 1.0 Å, into the empty site, and then has 1 B at 1.20 Å.", "By these energies the crystal can't form from Cl₂, H₂, N₂ and O₂ at 1000 K and 1 bar (−1.20 eV for Cl, −0.71 eV for H, −1.03 eV for N and −1.10 eV for O), so, of the growths that its competing phases allow, the one that needs the least of those gases is taken, whether or not it is the best. These energies put the crystal 184 meV per atom above its competing phases of other formulas, so it is taken as level with them, which narrows the chemical potentials' range or fixes them.", "No growth is in equilibrium with so unstable a crystal. Its own atoms' chemical potentials are on average 0.18 eV higher than those that are used, and one element's may be many times that, which would shift the formation energies, but not the levels.", "Only the nearest neighbours are listed, so longer bonds may be left out. HSE06 often makes so wide a gap too narrow, by a few tenths of an eV or, in the widest, by over 2 eV, so levels may lie further from one edge or both than is given, and one just inside the true gap may be missed. The edges' error also passes into the formation energies of charged states, and of those with a shallow or localised carrier."]}, "run_times": {"this_property": ["Our DFT code, r²SCAN single point, 2 runs (37 atoms): 8 s (24 k-points) and 15 s (108 k-points) on 16 vCPUs (AMD EPYC).", "Our DFT code, r²SCAN single point with band energies, 3 runs (37 atoms, 24 k-points): from 8 s (bands at 15 k-points) to 13 s (bands at 94 k-points) on 16 vCPUs (AMD EPYC), summing to 30 s.", "Our DFT code, HSE06 single point with band energies (37 atoms, 24 k-points, bands at 4 k-points): 4.9 min on 16 vCPUs (AMD EPYC).", "Our DFT code, r²SCAN single point with band energies (37 atoms, 56 k-points, bands at 4 k-points): 7 s on 16 vCPUs (AMD EPYC).", "Our DFT code, r²SCAN DFPT Γ-point phonons, permittivity and Born charges with their ground state (37 atoms, 42 k-points, further k-points of its own for the field's response): 89 s on 16 vCPUs (AMD EPYC).", "pydefect, finite-size charge corrections, 6 runs: 2 to 3 s each on 4 vCPUs (AMD EPYC), summing to 17 s.", "Its runs, timed or not, include those on the perfect crystal, and any on an element, but not those behind its hull of competing phases."]}}